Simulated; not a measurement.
{"material": "amorphous SiO₂/largely crystalline HfO₂ with an oxide layer of 75% Th and 25% Mg", "family": "dipole layers between amorphous silica and largely crystalline hafnia", "design": {"dopant": "Th", "codopant": "Mg", "share": 25}, "added_cations_1e14_per_cm2": {"Mg": 1.81, "Th": 5.44}, "method": "Learned potentials made this structure. NEP89 quenched the two films, and PET-MAD relaxed them, and then, with every mass set to 25 u, melted the middle of the stack at 5000 K, held it at 3200 K for 4.5 ps, cooled it to 1400 K in 9 ps and then to 100 K, and relaxed it. r²SCAN at 500 eV (PAW, Γ point, dipole correction) then relaxed it for up to 12 steps, towards 0.12 eV/Å. Atoms tagged 0 stayed where the potentials put them, and those tagged 2 moved as one body. The undoped stacks' and crystalline oxides' values were calculated beforehand in the DFT code, with the same PAW files. A threshold shift is the vacuum step of a blank, which is the same stack with a layer of HfO₂, less this stack's.", "check_against_measurements": "This method missed its check: for six elements, differences between mean shifts were 0.32 V off, where 0.25 was allowed and predicting no change gives 0.44. That supports a large change's direction, and not its size. The other quantities are unchecked. No measured shift was compared for Th.", "limits": "There is no silicon channel, gate metal or fixed charge, and the layer was put at the interface by hand. The potentials have no explicit long-range electrostatics. PET-MAD's energies favour large dipoles more than r²SCAN's do, so it probably exaggerates differences between layers. The slab's free faces can set its gap. The melt's height is fixed by an assumed volume for each oxide, which the added thickness mostly repeats.", "note": "This is one small glass. Its step scatters from glass to glass by 0.6 to 1.2 V, depending on the layer, so only the mean of many is a prediction. A state's shares are as the DFT code divides it among the atoms, and another division would give other shares.", "zero_of_the_shifts": "The blank only adds HfO₂ to HfO₂, which should shift nothing, yet its vacuum step lies 0.26 ± 0.05 V from that of the stack with no layer, for an unknown cause. So the zero of these shifts is unsure by about that much, and those from the blank were mostly more negative than the measured ones.", "threshold_shift_of_all_cells_V": {"mean": -0.426, "standard_error": 0.066, "cells": 126, "mean_from_the_stack_with_no_layer": -0.151}, "r2SCAN": {"vacuum_step_hafnia_less_silica_eV": -0.799, "slab_gap_eV": 4.102, "highest_filled_state_shares": {"Si": 0.0, "O": 0.95, "Hf": 0.04, "Th": 0.01, "Mg": 0.0}, "lowest_empty_state_shares": {"Si": 0.01, "O": 0.4, "Hf": 0.56, "Th": 0.02, "Mg": 0.01}, "threshold_shift_V": -0.895, "largest_force_left_eV_per_angstrom": 0.86, "dopants": {"Mg": {"effective_coordination_number": 3.6, "oxygen_bond_angstrom": 2.03, "share_of_its_oxygens_on_Si": 1.0, "share_of_its_oxygens_on_Hf": 0.14}, "Th": {"effective_coordination_number": 5.77, "oxygen_bond_angstrom": 2.333, "share_of_its_oxygens_on_Si": 0.34, "share_of_its_oxygens_on_Hf": 0.72}}, "Si_O_Si_bridges": 40, "oxygens_on_one_Si": 16, "O_O_bonds": 0}, "structure_from_the_learned_potentials": {"cell_angstrom": [10.5, 10.5, 29.0], "elements": "Si O O O O O Si O O O O O Si Si O Si O O O Si O O O Si O Si Si Si O O Si Si O Si Si Si O O O Si Si O Si O O Si O O O O O Si O Si O O O O Si O Si O Si O O O O O O O O O O O O O O O Hf Hf O O O O O Hf Hf Hf Hf O O O O O O O Hf O Hf Hf O Hf O Hf Hf O O O O O Hf O O O O O O Hf O O O Hf O O Hf Hf O Hf O O Hf O Hf Hf O Hf O O O O O O Hf Hf O O O O O Th O Th O O Mg O Th O O O Th Th O Th O Mg", "tags": "1101111100111111100001001000011101100010000010000010101010100010111001111112221212212121112122112122222122211121121221121211111222122122111222111111111111111111111111", "positions_angstrom": [[9.493, 1.457, 11.745], [10.424, 1.584, 15.613], [5.498, 1.942, 7.641], [7.71, 8.865, 13.107], [7.894, 1.205, 11.908], [3.675, 7.952, 9.792], [2.593, 6.869, 9.26], [9.723, 2.57, 13.037], [8.62, 5.064, 6.542], [3.021, 6.167, 7.848], [2.442, 0.55, 11.433], [6.995, 4.629, 11.287], [5.033, 8.591, 10.375], [6.094, 5.064, 12.66], [5.59, 7.911, 11.72], [4.936, 8.954, 16.026], [9.616, 5.006, 11.385], [2.45, 4.68, 5.639], [6.457, 4.384, 7.87], [3.416, 8.642, 6.103], [3.221, 0.674, 7.281], [8.298, 5.675, 9.084], [1.993, 8.897, 6.898], [6.089, 3.212, 6.819], [6.064, 3.674, 13.44], [8.752, 9.887, 7.164], [2.376, 6.126, 6.333], [6.188, 8.374, 7.653], [5.011, 3.895, 5.816], [3.874, 1.828, 9.756], [3.0, 5.49, 11.955], [3.955, 0.927, 11.093], [9.232, 0.253, 5.864], [8.3, 5.572, 10.687], [9.326, 2.374, 14.699], [0.744, 7.982, 7.425], [3.233, 3.182, 7.634], [9.786, 8.64, 7.336], [1.147, 7.573, 8.964], [7.53, 5.58, 7.658], [8.826, 3.444, 6.443], [0.48, 1.343, 7.482], [0.002, 1.269, 5.922], [3.533, 9.895, 5.072], [2.536, 5.773, 10.433], [3.462, 3.5, 6.035], [7.404, 2.807, 5.971], [4.726, 8.61, 7.036], [8.807, 0.345, 8.483], [3.287, 2.171, 5.128], [1.569, 3.77, 14.821], [3.953, 1.818, 8.183], [10.49, 0.306, 12.283], [2.821, 0.724, 5.675], [2.41, 4.012, 12.316], [9.991, 2.781, 5.515], [4.789, 1.749, 12.199], [9.069, 2.975, 7.985], [7.077, 7.664, 12.371], [6.768, 6.92, 7.235], [9.789, 1.638, 8.542], [0.836, 6.633, 6.495], [1.56, 0.144, 12.735], [7.237, 9.408, 6.99], [4.826, 10.138, 10.707], [9.951, 1.863, 10.2], [8.142, 1.207, 14.879], [3.229, 7.18, 5.421], [1.272, 0.677, 5.161], [6.822, 6.33, 13.382], [4.598, 5.422, 12.16], [6.18, 8.492, 9.247], [0.876, 7.901, 19.381], [9.093, 5.327, 20.349], [6.009, 1.354, 18.881], [10.07, 5.308, 23.879], [2.013, 5.314, 23.918], [7.581, 3.566, 22.11], [4.486, 5.652, 17.018], [0.865, 0.058, 23.498], [4.925, 9.826, 17.449], [10.107, 3.558, 21.921], [2.014, 8.807, 23.918], [8.576, 3.546, 18.328], [4.814, 5.32, 23.86], [1.741, 7.968, 14.592], [3.445, 8.813, 22.383], [9.851, 3.427, 19.818], [2.67, 3.357, 19.329], [3.29, 8.853, 20.273], [4.816, 1.819, 23.861], [8.986, 9.029, 20.201], [10.107, 7.06, 21.922], [4.856, 7.065, 21.901], [8.699, 1.632, 20.279], [8.506, 8.59, 15.813], [8.698, 5.316, 22.406], [9.777, 6.334, 17.59], [8.697, 1.816, 22.405], [0.865, 7.06, 23.5], [7.583, 7.068, 22.11], [6.106, 0.068, 23.493], [4.814, 8.817, 23.857], [9.405, 10.288, 16.225], [0.866, 3.559, 23.5], [2.327, 0.06, 22.1], [4.854, 3.563, 21.905], [3.578, 1.727, 20.246], [4.598, 7.057, 18.717], [3.065, 5.257, 20.285], [6.107, 3.567, 23.493], [4.06, 4.906, 15.275], [6.379, 5.13, 19.945], [7.254, 5.318, 23.923], [0.946, 2.077, 19.884], [2.329, 3.563, 22.103], [10.07, 8.816, 23.877], [7.687, 0.025, 19.518], [2.678, 0.067, 18.437], [2.016, 1.809, 23.918], [6.475, 5.287, 17.242], [6.107, 7.067, 23.49], [0.883, 4.525, 19.056], [6.144, 9.301, 19.948], [6.124, 7.025, 19.949], [9.525, 7.05, 19.473], [0.439, 6.407, 14.967], [3.446, 1.812, 22.386], [7.257, 1.819, 23.928], [7.579, 0.069, 22.111], [6.546, 3.654, 18.493], [7.254, 8.819, 23.924], [3.445, 5.315, 22.385], [4.45, 10.48, 19.525], [2.326, 7.063, 22.098], [8.697, 8.818, 22.404], [7.659, 7.355, 18.653], [0.682, 9.379, 15.551], [6.497, 2.823, 16.65], [4.854, 0.066, 21.904], [10.074, 1.81, 23.874], [10.105, 0.056, 21.919], [2.671, 6.975, 19.402], [6.066, 0.992, 16.671], [2.487, 6.196, 17.482], [4.379, 3.998, 18.256], [9.31, 3.954, 15.101], [1.722, 9.071, 13.001], [5.87, 9.997, 15.133], [0.358, 4.81, 13.255], [8.019, 7.073, 11.2], [0.732, 4.702, 16.76], [2.218, 6.447, 13.01], [5.553, 7.463, 16.155], [7.143, 0.043, 13.609], [4.182, 1.558, 15.841], [0.9, 10.315, 19.864], [2.133, 1.058, 13.95], [7.822, 0.106, 17.523], [3.376, 8.803, 15.524], [3.729, 3.049, 14.168], [7.901, 6.668, 16.308], [2.044, 2.833, 17.443], [2.089, 0.733, 16.379], [10.494, 0.026, 17.872], [6.543, 2.581, 11.844]]}, "structure_after_r2SCAN": {"cell_angstrom": [10.5, 10.5, 29.0], "elements": "Si O O O O O Si O O O O O Si Si O Si O O O Si O O O Si O Si Si Si O O Si Si O Si Si Si O O O Si Si O Si O O Si O O O O O Si O Si O O O O Si O Si O Si O O O O O O O O O O O O O O O Hf Hf O O O O O Hf Hf Hf Hf O O O O O O O Hf O Hf Hf O Hf O Hf Hf O O O O O Hf O O O O O O Hf O O O Hf O O Hf Hf O Hf O O Hf O Hf Hf O Hf O O O O O O Hf Hf O O O O O Th O Th O O Mg O Th O O O Th Th O Th O Mg", "tags": "1101111100111111100001001000011101100010000010000010101010100010111001111112221212212121112122112122222122211121121221121211111222122122111222111111111111111111111111", "positions_angstrom": [[9.242, 1.256, 11.545], [9.85, 1.188, 15.301], [5.498, 1.942, 7.641], [7.744, 8.91, 13.215], [7.64, 1.042, 11.498], [3.706, 7.629, 9.926], [2.524, 6.743, 9.276], [9.335, 2.328, 12.852], [8.62, 5.064, 6.542], [3.021, 6.167, 7.848], [2.293, 0.468, 11.233], [6.901, 4.685, 11.151], [5.002, 8.482, 10.344], [5.924, 5.095, 12.448], [5.649, 8.171, 11.819], [4.486, 8.544, 15.704], [9.516, 4.872, 11.21], [2.45, 4.68, 5.639], [6.457, 4.384, 7.87], [3.416, 8.642, 6.103], [3.221, 0.674, 7.281], [8.279, 5.784, 9.062], [1.993, 8.897, 6.898], [6.089, 3.212, 6.819], [5.731, 3.676, 13.154], [8.752, 9.887, 7.164], [2.376, 6.126, 6.333], [6.188, 8.374, 7.653], [5.011, 3.895, 5.816], [3.9, 1.901, 9.783], [2.957, 5.312, 11.78], [3.837, 0.793, 10.992], [9.232, 0.253, 5.864], [8.239, 5.593, 10.647], [8.795, 2.102, 14.474], [0.744, 7.982, 7.425], [3.233, 3.182, 7.634], [9.786, 8.64, 7.336], [1.146, 7.565, 8.963], [7.53, 5.58, 7.658], [8.826, 3.444, 6.443], [0.48, 1.343, 7.482], [0.002, 1.269, 5.922], [3.533, 9.895, 5.072], [2.347, 5.507, 10.284], [3.462, 3.5, 6.035], [7.404, 2.807, 5.971], [4.726, 8.61, 7.036], [8.807, 0.345, 8.483], [3.287, 2.171, 5.128], [1.285, 3.276, 14.542], [3.953, 1.818, 8.183], [10.256, 0.089, 11.995], [2.821, 0.724, 5.675], [2.614, 3.775, 12.192], [9.991, 2.781, 5.515], [4.788, 1.279, 12.249], [9.069, 2.975, 7.985], [7.121, 7.698, 12.441], [6.768, 6.92, 7.235], [9.789, 1.638, 8.542], [0.836, 6.633, 6.495], [1.326, -0.108, 12.435], [7.237, 9.408, 6.99], [4.602, 10.054, 10.28], [9.932, 1.874, 10.161], [7.497, 1.062, 14.526], [3.229, 7.18, 5.421], [1.272, 0.677, 5.161], [6.695, 6.28, 13.297], [4.533, 5.651, 11.852], [6.186, 8.345, 9.253], [0.349, 7.45, 19.079], [8.54, 4.839, 20.01], [5.498, 0.924, 18.525], [9.535, 4.821, 23.531], [1.478, 4.826, 23.57], [7.046, 3.078, 21.762], [3.969, 5.368, 16.794], [0.33, -0.429, 23.151], [4.49, 9.372, 17.133], [9.572, 3.07, 21.573], [1.479, 8.32, 23.57], [7.884, 3.013, 18.059], [4.279, 4.832, 23.512], [1.364, 7.663, 14.179], [2.91, 8.325, 22.036], [9.262, 2.944, 19.456], [2.107, 2.897, 19.032], [2.75, 8.422, 19.955], [4.281, 1.332, 23.514], [8.462, 8.557, 19.837], [9.572, 6.572, 21.574], [4.32, 6.577, 21.553], [8.194, 1.106, 19.938], [8.142, 7.983, 15.72], [8.163, 4.828, 22.058], [9.294, 5.801, 17.278], [8.162, 1.328, 22.058], [0.33, 6.573, 23.152], [7.048, 6.58, 21.762], [5.57, -0.42, 23.145], [4.279, 8.33, 23.51], [8.875, 9.776, 15.778], [0.331, 3.072, 23.152], [1.792, -0.428, 21.752], [4.319, 3.076, 21.557], [3.042, 1.253, 19.892], [4.082, 6.659, 18.491], [2.494, 4.792, 19.971], [5.572, 3.079, 23.145], [3.538, 4.703, 15.018], [5.788, 4.645, 19.654], [6.719, 4.83, 23.575], [0.38, 1.604, 19.517], [1.794, 3.076, 21.755], [9.535, 8.329, 23.53], [7.168, -0.458, 19.139], [2.143, -0.42, 18.077], [1.481, 1.322, 23.57], [5.904, 4.842, 16.995], [5.572, 6.58, 23.142], [0.312, 4.047, 18.724], [5.626, 8.846, 19.597], [5.646, 6.554, 19.671], [9.02, 6.557, 19.14], [0.18, 5.971, 14.579], [2.911, 1.325, 22.038], [6.722, 1.332, 23.58], [7.044, -0.418, 21.764], [5.88, 3.196, 18.207], [6.719, 8.331, 23.576], [2.91, 4.827, 22.038], [3.914, 10.009, 19.148], [1.791, 6.575, 21.751], [8.162, 8.331, 22.056], [7.163, 6.827, 18.368], [0.192, 9.032, 15.031], [5.721, 2.471, 16.246], [4.318, -0.422, 21.557], [9.539, 1.322, 23.526], [9.57, -0.431, 21.571], [2.144, 6.558, 19.168], [5.6, 0.573, 16.357], [1.967, 5.85, 17.246], [3.768, 3.624, 17.939], [8.877, 3.672, 14.927], [1.516, 8.805, 12.59], [5.401, 9.584, 14.794], [0.326, 4.38, 12.947], [8.053, 7.06, 11.284], [0.367, 4.349, 16.438], [2.032, 6.182, 12.773], [5.084, 7.048, 15.865], [6.497, -0.114, 13.212], [3.662, 1.031, 15.643], [0.337, 9.855, 19.48], [1.821, 0.753, 13.701], [7.346, -0.304, 17.145], [2.927, 8.402, 15.197], [3.578, 2.711, 14.168], [7.401, 6.071, 16.021], [1.529, 2.402, 17.138], [1.523, 0.35, 16.037], [9.979, -0.511, 17.424], [6.356, 2.477, 11.697]]}, "run_times": ["melt and quench of 2 cells with the learned potential PET-MAD, 64 runs (166 atoms): 3,061 to 6,061 s each on 4 vCPUs (AMD EPYC, Intel Xeon).", "r²SCAN relaxation, 127 runs (166 atoms): 162 to 914 s each on 16 vCPUs (AMD EPYC, Intel Xeon).", "HSE06 single point, 4 runs (166 atoms): 492 to 948 s each on 16 vCPUs (AMD EPYC, Intel Xeon)."]}